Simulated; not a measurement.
{"material": "amorphous SiO₂/largely crystalline HfO₂ with an oxide layer of 75% Ca and 25% Mg", "family": "dipole layers between amorphous silica and largely crystalline hafnia", "design": {"dopant": "Ca", "codopant": "Mg", "share": 25}, "added_cations_1e14_per_cm2": {"Ca": 5.44, "Mg": 1.81}, "method": "Learned potentials made this structure. NEP89 quenched the two films, and PET-MAD relaxed them, and then, with every mass set to 25 u, melted the middle of the stack at 5000 K, held it at 3200 K for 4.5 ps, cooled it to 1400 K in 9 ps and then to 100 K, and relaxed it. r²SCAN at 500 eV (PAW, Γ point, dipole correction) then relaxed it for up to 12 steps, towards 0.12 eV/Å. Atoms tagged 0 stayed where the potentials put them, and those tagged 2 moved as one body. The undoped stacks' and crystalline oxides' values were calculated beforehand in the DFT code, with the same PAW files. A threshold shift is the vacuum step of a blank, which is the same stack with a layer of HfO₂, less this stack's.", "check_against_measurements": "This method missed its check: for six elements, differences between mean shifts were 0.32 V off, where 0.25 was allowed and predicting no change gives 0.44. That supports a large change's direction, and not its size. The other quantities are unchecked. No measured shift was compared for Ca.", "limits": "There is no silicon channel, gate metal or fixed charge, and the layer was put at the interface by hand. The potentials have no explicit long-range electrostatics. PET-MAD's energies favour large dipoles more than r²SCAN's do, so it probably exaggerates differences between layers. The slab's free faces can set its gap. The melt's height is fixed by an assumed volume for each oxide, which the added thickness mostly repeats.", "note": "This is one small glass. Its step scatters from glass to glass by 0.6 to 1.2 V, depending on the layer, so only the mean of many is a prediction. A state's shares are as the DFT code divides it among the atoms, and another division would give other shares.", "zero_of_the_shifts": "The blank only adds HfO₂ to HfO₂, which should shift nothing, yet its vacuum step lies 0.26 ± 0.05 V from that of the stack with no layer, for an unknown cause. So the zero of these shifts is unsure by about that much, and those from the blank were mostly more negative than the measured ones.", "threshold_shift_of_all_cells_V": {"mean": -0.756, "standard_error": 0.079, "cells": 127, "mean_from_the_stack_with_no_layer": -0.495}, "r2SCAN": {"vacuum_step_hafnia_less_silica_eV": -0.888, "slab_gap_eV": 4.203, "highest_filled_state_shares": {"O": 0.94, "Si": 0.0, "Hf": 0.05, "Ca": 0.01, "Mg": 0.0}, "lowest_empty_state_shares": {"O": 0.39, "Si": 0.0, "Hf": 0.6, "Ca": 0.0, "Mg": 0.0}, "threshold_shift_V": -0.11, "largest_force_left_eV_per_angstrom": 0.082, "dopants": {"Ca": {"effective_coordination_number": 4.94, "oxygen_bond_angstrom": 2.331, "share_of_its_oxygens_on_Si": 0.54, "share_of_its_oxygens_on_Hf": 0.54}, "Mg": {"effective_coordination_number": 4.81, "oxygen_bond_angstrom": 2.038, "share_of_its_oxygens_on_Si": 0.4, "share_of_its_oxygens_on_Hf": 0.7}}, "Si_O_Si_bridges": 42, "oxygens_on_one_Si": 12, "O_O_bonds": 0}, "structure_from_the_learned_potentials": {"cell_angstrom": [10.5, 10.5, 29.0], "elements": "O O Si Si Si Si O Si O O O Si O O O O O O O O Si Si Si Si O O O O O O O Si O O O O O O Si O Si O O O Si Si Si Si O O Si Si Si O O O Si O O O O O O Si Si Si O O O O O O Hf O O O Hf O Hf O O Hf Hf O Hf O O O O Hf O Hf Hf O O O O O O O O O O O O O O O O Hf O O Hf Hf O Hf O O O O Hf Hf Hf O Hf Hf Hf Hf O O O O O O Hf O O O O Hf Hf O O Hf O O Ca O O O Ca O Ca Ca Mg O Mg O Ca Ca", "tags": "0100001111100111010100100100001000100110110110111110111110110001001100001121112222212221222111221122212121111112122221121212122112112221121121211111111111111111", "positions_angstrom": [[1.488, 1.186, 7.25], [3.908, 1.472, 10.368], [5.208, 3.607, 6.594], [2.001, 6.512, 8.815], [0.108, 1.765, 7.945], [2.524, 10.424, 7.024], [4.086, 0.841, 13.119], [5.909, 3.943, 14.445], [8.333, 2.449, 11.32], [5.591, 9.064, 13.198], [0.328, 2.731, 12.057], [10.142, 4.735, 8.244], [2.964, 9.984, 8.543], [7.705, 7.312, 13.284], [5.03, 9.624, 10.314], [5.224, 6.782, 12.193], [0.076, 7.246, 5.451], [5.096, 4.437, 15.777], [6.92, 10.474, 6.463], [9.092, 8.173, 19.582], [5.449, 0.636, 6.797], [6.545, 5.991, 6.736], [8.24, 3.978, 10.765], [3.738, 6.014, 6.459], [5.057, 3.62, 8.211], [6.776, 3.848, 10.084], [7.717, 6.801, 5.98], [5.443, 2.107, 6.117], [2.614, 6.814, 5.627], [1.752, 9.341, 6.092], [2.181, 7.166, 10.269], [5.653, 4.68, 9.274], [9.348, 0.839, 7.435], [1.266, 7.563, 7.819], [9.55, 5.713, 14.239], [9.539, 5.99, 7.424], [3.376, 6.123, 8.044], [3.041, 8.173, 12.628], [4.513, 5.329, 11.99], [9.103, 8.836, 6.566], [4.53, 7.9, 13.264], [0.275, 1.687, 9.556], [10.342, 3.314, 7.464], [9.775, 0.383, 11.616], [1.424, 3.092, 13.235], [9.23, 7.217, 6.38], [3.258, 1.418, 11.893], [0.598, 6.052, 13.986], [8.289, 5.086, 11.919], [9.228, 4.37, 9.55], [0.474, 1.365, 11.142], [4.172, 0.146, 9.422], [2.18, 7.012, 11.883], [1.31, 4.548, 13.906], [4.595, 7.34, 14.765], [8.558, 1.349, 13.888], [8.172, 5.802, 13.401], [7.96, 9.428, 8.66], [2.809, 2.916, 12.382], [7.221, 0.241, 11.956], [6.523, 4.466, 6.168], [3.907, 4.44, 6.031], [3.986, 0.092, 6.277], [8.517, 1.135, 12.331], [1.427, 7.761, 6.202], [8.323, 10.082, 7.233], [1.364, 6.843, 15.097], [4.594, 5.065, 10.397], [5.176, 6.732, 6.269], [1.083, 5.178, 8.855], [6.45, 5.825, 8.387], [5.37, 0.556, 8.416], [7.61, 1.799, 19.46], [2.197, 5.653, 19.963], [7.428, 4.267, 21.727], [3.978, 0.084, 17.907], [3.982, 6.941, 19.475], [9.142, 5.727, 19.783], [7.429, 8.048, 23.106], [0.433, 6.801, 21.524], [3.928, 4.272, 21.736], [5.679, 5.383, 22.01], [3.926, 8.05, 23.112], [7.456, 8.5, 17.617], [5.679, 0.139, 22.019], [0.428, 4.272, 21.736], [9.178, 1.502, 23.499], [6.168, 2.359, 14.635], [2.177, 1.506, 23.506], [3.928, 2.802, 23.13], [5.678, 1.504, 23.496], [0.336, 6.927, 19.306], [7.414, 7.044, 19.239], [2.437, 8.092, 19.095], [2.178, 9.199, 23.543], [2.178, 3.951, 23.549], [6.869, 3.15, 18.202], [1.343, 2.053, 14.471], [9.175, 3.947, 23.548], [0.431, 9.526, 21.726], [3.921, 1.553, 21.543], [0.317, 8.43, 17.828], [2.177, 6.756, 23.49], [4.071, 3.117, 18.203], [7.427, 1.549, 21.541], [7.201, 5.824, 17.628], [1.12, 2.779, 17.543], [5.634, 5.522, 19.787], [9.299, 10.422, 16.05], [5.616, 4.588, 17.811], [6.16, 10.42, 15.48], [3.916, 6.802, 21.526], [9.113, 9.603, 18.103], [0.43, 8.049, 23.111], [5.68, 9.195, 23.538], [2.178, 0.145, 22.024], [7.428, 9.522, 21.72], [2.149, 2.921, 19.903], [5.553, 8.146, 19.302], [3.926, 9.526, 21.726], [0.342, 1.407, 16.104], [0.428, 2.802, 23.131], [3.844, 1.521, 19.4], [9.179, 6.752, 23.478], [0.441, 1.862, 19.486], [9.178, 5.382, 22.01], [2.178, 5.389, 22.015], [1.946, 9.727, 17.985], [5.704, 0.739, 19.86], [5.681, 3.948, 23.549], [3.744, 5.712, 17.807], [1.937, 0.005, 16.15], [5.676, 6.755, 23.477], [0.43, 1.554, 21.544], [7.428, 2.8, 23.127], [2.149, 0.347, 19.803], [9.298, 2.932, 19.435], [9.177, 9.192, 23.536], [9.16, 2.584, 16.294], [7.741, 1.231, 15.785], [9.18, 0.139, 22.019], [0.287, 0.474, 18.039], [7.426, 6.795, 21.522], [2.238, 4.284, 18.429], [0.708, 6.783, 12.493], [2.963, 5.628, 12.273], [7.14, 0.684, 9.786], [0.654, 5.486, 17.933], [7.232, 4.858, 14.347], [5.092, 4.254, 13.039], [9.11, 4.395, 17.687], [1.852, 0.635, 11.53], [3.89, 0.799, 15.48], [6.771, 8.197, 15.228], [5.93, 0.434, 13.45], [7.509, 0.593, 17.85], [5.895, 9.826, 18.222], [9.14, 0.369, 19.894], [3.21, 5.879, 15.523], [6.717, 8.449, 11.366]]}, "structure_after_r2SCAN": {"cell_angstrom": [10.5, 10.5, 29.0], "elements": "O O Si Si Si Si O Si O O O Si O O O O O O O O Si Si Si Si O O O O O O O Si O O O O O O Si O Si O O O Si Si Si Si O O Si Si Si O O O Si O O O O O O Si Si Si O O O O O O Hf O O O Hf O Hf O O Hf Hf O Hf O O O O Hf O Hf Hf O O O O O O O O O O O O O O O O Hf O O Hf Hf O Hf O O O O Hf Hf Hf O Hf Hf Hf Hf O O O O O O Hf O O O O Hf Hf O O Hf O O Ca O O O Ca O Ca Ca Mg O Mg O Ca Ca", "tags": "0100001111100111010100100100001000100110110110111110111110110001001100001121112222212221222111221122212121111112122221121212122112112221121121211111111111111111", "positions_angstrom": [[1.488, 1.186, 7.25], [3.841, 1.508, 10.288], [5.208, 3.607, 6.594], [2.001, 6.512, 8.815], [0.108, 1.765, 7.945], [2.524, 10.424, 7.024], [3.865, 0.851, 12.995], [5.854, 3.83, 14.156], [8.249, 2.411, 11.311], [5.528, 9.044, 13.046], [0.205, 2.7, 11.988], [10.142, 4.735, 8.244], [2.964, 9.984, 8.543], [7.621, 7.265, 13.119], [5.054, 9.686, 10.348], [5.128, 6.812, 11.994], [0.076, 7.246, 5.451], [4.854, 4.105, 15.409], [6.92, 10.474, 6.463], [8.515, 7.928, 19.25], [5.449, 0.636, 6.797], [6.545, 5.991, 6.736], [8.251, 3.953, 10.776], [3.738, 6.014, 6.459], [5.057, 3.62, 8.211], [6.744, 3.95, 10.183], [7.717, 6.801, 5.98], [5.443, 2.107, 6.117], [2.614, 6.814, 5.627], [1.752, 9.341, 6.092], [2.144, 7.156, 10.274], [5.653, 4.68, 9.274], [9.348, 0.839, 7.435], [1.266, 7.563, 7.819], [9.423, 5.801, 14.309], [9.539, 5.99, 7.424], [3.376, 6.123, 8.044], [2.949, 8.204, 12.583], [4.431, 5.352, 11.842], [9.103, 8.836, 6.566], [4.466, 7.886, 13.129], [0.234, 1.728, 9.531], [10.342, 3.314, 7.464], [9.679, 0.337, 11.493], [1.298, 3.086, 13.151], [9.23, 7.217, 6.38], [3.117, 1.477, 11.761], [0.469, 6.078, 13.978], [8.423, 5.016, 11.952], [9.2, 4.342, 9.529], [0.374, 1.338, 11.08], [4.172, 0.146, 9.422], [2.085, 7.022, 11.885], [1.119, 4.536, 13.823], [4.559, 7.252, 14.59], [8.929, 1.353, 13.885], [8.108, 5.781, 13.366], [7.96, 9.428, 8.66], [2.668, 2.974, 12.255], [7.221, 0.237, 12.094], [6.523, 4.466, 6.168], [3.907, 4.44, 6.031], [3.986, 0.092, 6.277], [8.534, 1.129, 12.368], [1.427, 7.761, 6.202], [8.323, 10.082, 7.233], [1.336, 6.82, 15.041], [4.459, 5.057, 10.266], [5.176, 6.732, 6.269], [1.083, 5.178, 8.855], [6.45, 5.825, 8.387], [5.37, 0.556, 8.416], [7.059, 1.578, 19.098], [1.622, 5.399, 19.529], [6.822, 4.032, 21.311], [3.317, -0.169, 17.484], [3.38, 6.677, 19.049], [8.556, 5.483, 19.39], [6.823, 7.813, 22.69], [-0.172, 6.566, 21.109], [3.323, 4.037, 21.321], [5.074, 5.148, 21.594], [3.321, 7.816, 22.696], [6.879, 8.252, 17.297], [5.073, -0.096, 21.603], [-0.177, 4.036, 21.32], [8.573, 1.267, 23.083], [6.303, 2.284, 14.136], [1.572, 1.272, 23.09], [3.323, 2.568, 22.714], [5.073, 1.269, 23.081], [-0.228, 6.648, 18.905], [6.822, 6.82, 18.886], [1.845, 7.836, 18.672], [1.573, 8.964, 23.127], [1.573, 3.716, 23.134], [6.357, 2.81, 17.666], [1.284, 2.008, 14.352], [8.569, 3.712, 23.132], [-0.174, 9.29, 21.311], [3.315, 1.318, 21.127], [-0.3, 8.141, 17.439], [1.571, 6.521, 23.074], [3.555, 2.852, 17.829], [6.821, 1.314, 21.125], [6.648, 5.566, 17.316], [0.71, 2.429, 17.109], [5.043, 5.249, 19.407], [8.51, 10.052, 15.671], [5.099, 4.305, 17.482], [5.559, 10.47, 15.316], [3.311, 6.566, 21.11], [8.542, 9.34, 17.788], [-0.175, 7.814, 22.695], [5.075, 8.96, 23.122], [1.573, -0.09, 21.608], [6.823, 9.287, 21.304], [1.557, 2.685, 19.485], [4.933, 7.895, 18.895], [3.321, 9.291, 21.311], [-0.186, 1.153, 15.587], [-0.177, 2.567, 22.715], [3.217, 1.255, 18.987], [8.574, 6.517, 23.062], [-0.134, 1.607, 19.029], [8.573, 5.148, 21.594], [1.572, 5.154, 21.599], [1.322, 9.442, 17.528], [5.086, 0.51, 19.44], [5.076, 3.714, 23.133], [3.235, 5.424, 17.366], [1.264, -0.337, 15.663], [5.071, 6.52, 23.061], [-0.175, 1.319, 21.128], [6.823, 2.565, 22.711], [1.502, 0.087, 19.372], [8.73, 2.704, 19.09], [8.572, 8.957, 23.12], [8.731, 2.278, 16.253], [7.229, 1.106, 15.7], [8.574, -0.096, 21.604], [-0.328, 0.208, 17.548], [6.821, 6.56, 21.107], [1.683, 4.015, 17.975], [0.606, 6.786, 12.472], [2.916, 5.656, 12.313], [7.122, 0.635, 9.85], [0.068, 5.195, 17.546], [7.11, 4.845, 14.259], [5.091, 4.22, 12.759], [8.524, 4.207, 17.352], [1.759, 0.626, 11.427], [3.226, 0.62, 15.189], [6.707, 8.317, 14.995], [5.659, 0.434, 13.286], [6.952, 0.299, 17.588], [5.261, 9.592, 17.793], [8.592, 0.154, 19.503], [3.144, 5.671, 15.063], [6.748, 8.402, 11.299]]}, "run_times": ["melt and quench of 2 cells with the learned potential PET-MAD, 64 runs (160 atoms): 1,933 to 5,438 s each on 4 vCPUs (AMD EPYC, Intel Xeon).", "r²SCAN relaxation, 127 runs (160 atoms): 93 to 488 s each on 16 vCPUs (AMD EPYC, Intel Xeon).", "HSE06 single point, 4 runs (160 atoms): 426 to 916 s each on 16 vCPUs (AMD EPYC, Intel Xeon)."]}